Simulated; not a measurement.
{"formula": "Ba2PtHfO6", "space_group": "Fm-3m", "property": "Seebeck coefficient against doping and temperature", "of": {"carriers": "holes"}, "method": {"name": "Boltzmann equation at a constant relaxation time, on HSE06's bands with spin–orbit coupling, as our own script fitted them to its levels and r²SCAN's", "program": "The DFT code and BoltzTraP2 26.3.1", "known_error": "In our only tests with gaps over 1 eV in r²SCAN, on three oxides and TiCoSb, whose gaps reach 2.2 eV, it fell short of all 14 measured coefficients, typically by a third."}, "notes": ["BoltzTraP2 interpolated the bands from 204 k-points that symmetry leaves distinct, and misses further points near the edges by about 1 meV.", "Each mass is that of one parabolic band with as many holes and the same conductivity or Seebeck coefficient.", "While one sign of carrier conducts, the coefficient depends on how the relaxation time changes with energy, and not on its length. The second set of values has scattering in proportion to the density of states, which in doped crystals missed measurements by more, nearly always falling short, and sometimes had the wrong sign.", "Doping only moves the Fermi level in the static crystal's bands, which is crude at 10²¹ per cm³. Phonon drag and polarons are left out, and whether the crystal can be so doped or so heated isn't calculated.", "The remaining notes are on the crystal's structure and ground state.", "In our tests on compounds of Rh, Ir, Pd, Pt or Au with oxygen or a halogen, the gap in r²SCAN was typically 30 to 50% narrower than HSE06's, which may itself be too wide.", "With spin–orbit coupling a gap in r²SCAN is usually too narrow, so it needn't be nearer the real one than the gap without."], "caution": "Some of these results are doubtful; see the notes after them.", "structure": {"cell": {"a": 8.187}, "sites": [["Ba", "8c", 0.25, 0.25, 0.25], ["Pt", "4a", 0, 0, 0], ["Hf", "4b", 0.5, 0.5, 0.5], ["O", "24e", 0.2474, 0, 0]], "relaxed_in": "r²SCAN", "starting_structure": "a calculated one from the Alexandria database"}, "values": {"net_doping_per_cm3": [1e+18, 1e+19, 1e+20, 1e+21], "seebeck_coefficient_microvolt_per_K": {"300 K": [697, 498, 303, 128], "600 K": [778, 580, 382, 189], "900 K": [813, 614, 416, 219]}, "seebeck_coefficient_with_scattering_by_density_of_states_microvolt_per_K": {"300 K": [637, 439, 245, 81], "600 K": [737, 539, 343, 162], "900 K": [793, 595, 397, 208]}, "conductivity_over_relaxation_time_1e18_per_ohm_m_s": {"300 K": [0.011, 0.11, 1.1, 9.7], "600 K": [0.0089, 0.089, 0.89, 8.3], "900 K": [0.0077, 0.077, 0.76, 7.3]}, "fermi_level_below_the_valence_band_top_eV": {"300 K": [-0.15, -0.09, -0.02, 0.06], "600 K": [-0.35, -0.23, -0.11, 0.02], "900 K": [-0.57, -0.4, -0.22, -0.02]}, "conductivity_mass_in_electron_masses": {"300 K": [2.6, 2.6, 2.6, 2.9], "600 K": [3.2, 3.2, 3.2, 3.4], "900 K": [3.7, 3.7, 3.7, 3.9]}, "seebeck_mass_in_electron_masses": {"300 K": [4.8, 4.8, 4.8, 4.9], "600 K": [4.5, 4.5, 4.5, 4.4], "900 K": [4.0, 4.0, 3.9, 3.8]}, "highest_power_factor_over_relaxation_time_1e10_W_per_m_K2_s": {"300 K": 16, "600 K": 30, "900 K": 35}, "doping_at_that_power_factor_per_cm3": {"300 K": 7e+20, "600 K": 1e+21, "900 K": 1e+21}, "seebeck_coefficient_at_that_power_factor_microvolt_per_K": {"300 K": 149, "600 K": 189, "900 K": 219}, "gap_of_these_bands_eV": 3.36}, "ground_state": {"method": "r²SCAN", "program": "dft", "energy_above_hull_meV_per_atom": 0, "magnetic_order": "none"}, "notes_on_the_results": {"notes": ["The bands are r²SCAN's, corrected by a fit to HSE06's own levels at 43 k-points. Near the edges the fit misses a point that is left out of it by about 1 meV, on average.", "The bands have a gap of 3.36 eV, against a gap of 2.01 eV in r²SCAN with spin–orbit coupling.", "Within 0.3 eV of their top, the valence bands have maxima at X (3 valleys). Valleys with a barrier of under 15 meV between them count as one.", "The highest power factor is sought among the dopings of 10¹⁷ to 10²¹ per cm³ that give the coefficient the carriers' own sign, and leave the Fermi level within 0.5 eV of the gap. At 600 and 900 K it is still rising at one of those limits."]}, "run_times": {"this_property": ["r²SCAN+SOC single point with band energies, 3 runs (10 atoms, 4×4×4 k-mesh): from 10 s (bands at 4 k-points) to 14 s (bands at 20 k-points) on 4 vCPUs (AMD EPYC), summing to 34 s.", "r²SCAN+SOC single point with band energies, 2 runs (10 atoms, 4×4×4 k-mesh): 16 s (bands at 91 k-points) and 22 s (bands at 122 k-points) on 16 vCPUs (AMD EPYC).", "Gaussian-process model of a hybrid's correction to the bands, 3 runs: 1 to 2 s each on 4 vCPUs (Intel Xeon), summing to 4 s.", "HSE06+SOC single point with band energies, 2 runs (10 atoms, 3×3×3 k-mesh, light settings): 44 s (bands at 17 k-points) and 74 s (bands at 22 k-points) on 16 vCPUs.", "BoltzTraP2, band interpolation and Boltzmann transport (10 atoms, 6 bands, 204 irreducible k-points): 5 s on 4 vCPUs (Intel Xeon).", "BoltzTraP2, band interpolation and search for valleys (10 atoms, 6 bands, 204 irreducible k-points): 4 s on 4 vCPUs (Intel Xeon).", "Together these used 45 vCPU-minutes."]}}